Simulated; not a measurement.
{"material": "amorphous SiO₂/largely crystalline HfO₂ with an oxide layer of Sn, at 10.9×10¹⁴ cations/cm²", "family": "thinner and thicker dipole layers between amorphous silica and largely crystalline hafnia", "design": {"dopant": "Sn", "codopant": null, "share": 50, "cations": 12}, "added_cations_1e14_per_cm2": {"Sn": 10.88}, "method": "Learned potentials made this structure. NEP89 quenched the two films, and PET-MAD relaxed them, and then, with every mass set to 25 u, melted the middle of the stack at 5000 K, held it at 3200 K for 4.5 ps, cooled it to 1400 K in 9 ps and then to 100 K, and relaxed it. r²SCAN at 500 eV (PAW, Γ point, dipole correction) then relaxed it for up to 12 steps, towards 0.12 eV/Å. Atoms tagged 0 stayed where the potentials put them, and those tagged 2 moved as one body. The undoped stacks' and crystalline oxides' values were calculated beforehand in the DFT code, with the same PAW files. A threshold shift is the vacuum step of a blank, which is the same stack with a layer of HfO₂, less this stack's. The blank's layer has as many cations as this one. What HSE06 adds to the blank is taken from a blank with eight. No cell was tested for whether bonds still join the silica to the hafnia.", "check_against_measurements": "At this dose the method failed its check. With La, Al and Y, mean shifts from the blank were 0.37 V off, where predicting no shift gives 0.29, though the three came out in the measured order. From the stack with no layer, which wasn't the check's zero, they were 0.20 V off. The measured values were interpolated or scaled from other doses, and the other elements and quantities are unchecked at this one. No measured shift was compared for Sn.", "limits": "There is no silicon channel, gate metal or fixed charge, and the layer was put at the interface by hand. The potentials have no explicit long-range electrostatics. PET-MAD's energies favour large dipoles more than r²SCAN's do, so it probably exaggerates differences between layers. The slab's free faces can set its gap. The melt's height is fixed by an assumed volume for each oxide, which the added thickness mostly repeats.", "note": "This is one small glass. Its step scatters from glass to glass by 0.6 to 1.2 V, depending on the layer, so only the mean of many is a prediction. A state's shares are as the DFT code divides it among the atoms, and another division would give other shares.", "zero_of_the_shifts": "The blank only adds HfO₂ to HfO₂, which should shift nothing, yet its vacuum step lies 0.41 ± 0.05 V from that of the stack with no layer, for an unknown cause. So the zero of these shifts is unsure by about that much, and those from the blank were mostly more negative than the measured ones.", "threshold_shift_of_all_cells_V": {"mean": 0.073, "standard_error": 0.07, "cells": 122, "mean_from_the_stack_with_no_layer": 0.473}, "r2SCAN": {"vacuum_step_hafnia_less_silica_eV": -1.038, "slab_gap_eV": 2.064, "highest_filled_state_shares": {"O": 0.95, "Si": 0.0, "Hf": 0.05, "Sn": 0.0}, "lowest_empty_state_shares": {"O": 0.58, "Si": 0.03, "Hf": 0.01, "Sn": 0.37}, "threshold_shift_V": -0.399, "largest_force_left_eV_per_angstrom": 0.105, "dopants": {"Sn": {"effective_coordination_number": 5.3, "oxygen_bond_angstrom": 2.062, "share_of_its_oxygens_on_Si": 0.36, "share_of_its_oxygens_on_Hf": 0.36}}, "Si_O_Si_bridges": 41, "oxygens_on_one_Si": 14, "O_O_bonds": 0}, "structure_from_the_learned_potentials": {"cell_angstrom": [10.5, 10.5, 31.0], "elements": "O O O O Si O Si O O O O O Si O O Si Si Si O Si Si O O O Si O Si O O Si O O O Si O O O O O Si Si O O Si O O O O O Si Si O O O O O O Si Si O Si O O O Si Si O O Si O O Si O Hf Hf O O O O O O O O O O O O Hf O O Hf Hf O O O Hf Hf O O Hf O Hf Hf O Hf Hf Hf Hf O O Hf O Hf O O O O O O O O O O Hf O O O O Hf Hf Hf Hf O O O O Hf O Hf O O Hf O O Sn Sn O O O O Sn O O O O O Sn O O O O O O Sn Sn Sn O Sn O O Sn O Sn O O O Sn Sn O O", "tags": "010011110010000101000110111100010010000011101100100010111111000110101101212112222211122112221222111211121121112222121111211121222112122222212111111111111111111111111111111111111111", "positions_angstrom": [[7.958, 3.794, 7.774], [6.248, 8.788, 10.182], [5.118, 6.359, 5.474], [9.864, 5.05, 6.223], [2.975, 9.499, 9.764], [0.54, 3.099, 9.644], [0.845, 0.485, 11.274], [5.706, 7.015, 11.923], [9.252, 0.925, 7.925], [0.346, 1.408, 5.792], [3.226, 8.396, 10.928], [6.62, 9.999, 7.788], [1.799, 3.466, 8.736], [5.679, 4.941, 7.562], [5.818, 0.955, 5.614], [10.306, 6.134, 12.152], [1.825, 1.175, 6.47], [6.945, 7.684, 11.143], [1.164, 7.209, 6.68], [4.845, 2.131, 6.165], [5.746, 4.946, 5.93], [5.978, 3.571, 9.819], [0.158, 4.57, 14.866], [1.703, 10.051, 6.475], [1.587, 0.553, 13.905], [4.512, 4.343, 11.777], [10.378, 3.304, 11.073], [2.175, 0.288, 10.376], [5.318, 7.782, 7.803], [0.31, 5.913, 7.254], [3.46, 8.271, 6.128], [3.343, 4.302, 14.096], [8.858, 8.914, 8.954], [5.643, 9.071, 8.736], [8.763, 3.252, 10.99], [2.117, 8.838, 8.554], [7.311, 4.863, 5.465], [4.976, 3.59, 5.413], [1.847, 2.175, 7.758], [2.095, 8.552, 6.955], [9.218, 7.399, 9.542], [4.325, 10.241, 12.853], [7.705, 0.749, 10.059], [9.296, 1.217, 6.295], [6.105, 8.494, 14.148], [8.45, 2.447, 13.576], [4.357, 10.012, 9.054], [9.771, 6.56, 8.28], [7.814, 6.778, 10.124], [6.4, 3.652, 8.246], [5.002, 7.804, 6.203], [8.697, 2.614, 5.719], [10.111, 0.04, 10.369], [8.28, 0.032, 5.746], [6.841, 0.29, 12.71], [0.412, 1.964, 11.848], [3.225, 3.66, 9.509], [8.923, 0.032, 9.25], [7.331, 9.428, 13.461], [1.0, 10.151, 12.672], [6.719, 10.214, 6.15], [3.318, 1.574, 5.892], [5.481, 2.404, 7.675], [2.647, 1.592, 13.23], [4.153, 1.322, 12.667], [8.514, 4.124, 6.277], [7.89, 8.471, 12.241], [6.064, 8.851, 5.526], [4.493, 3.344, 10.498], [9.808, 4.6, 17.895], [1.253, 4.799, 7.987], [4.744, 4.01, 13.361], [6.288, 2.498, 23.763], [8.879, 9.576, 21.459], [7.753, 2.496, 25.156], [7.185, 7.947, 17.937], [9.741, 2.504, 19.77], [1.035, 5.998, 23.766], [1.036, 9.503, 23.763], [1.038, 2.501, 23.773], [9.011, 9.511, 23.565], [3.8, 7.752, 25.522], [7.646, 0.769, 21.701], [1.914, 5.558, 20.745], [2.446, 7.958, 21.184], [6.606, 4.244, 25.585], [3.763, 9.512, 23.566], [3.149, 2.567, 18.605], [8.008, 0.852, 17.392], [3.798, 4.25, 25.533], [5.176, 7.746, 24.056], [7.758, 5.995, 25.155], [4.956, 6.531, 16.73], [1.361, 7.751, 25.575], [9.014, 2.499, 23.574], [5.17, 0.748, 24.055], [6.087, 4.411, 19.901], [7.612, 9.76, 19.693], [7.325, 6.079, 19.81], [10.42, 0.751, 24.058], [5.03, 0.598, 21.907], [6.289, 7.911, 19.858], [3.746, 9.493, 21.498], [6.611, 7.746, 25.581], [3.677, 6.163, 21.444], [6.095, 0.716, 20.246], [7.758, 9.5, 25.152], [0.9, 0.885, 20.247], [10.396, 2.211, 17.129], [10.27, 9.554, 19.788], [2.508, 5.998, 25.152], [6.285, 9.498, 23.766], [2.506, 2.5, 25.16], [9.045, 4.25, 25.529], [4.896, 4.544, 21.589], [1.354, 0.748, 25.584], [1.898, 2.668, 20.228], [8.347, 9.903, 14.612], [4.969, 7.743, 21.932], [10.146, 4.134, 21.882], [9.045, 0.748, 25.53], [10.134, 7.81, 21.888], [4.734, 1.621, 19.153], [8.647, 6.105, 21.516], [6.602, 0.748, 25.581], [8.92, 5.76, 12.949], [3.796, 0.751, 25.529], [1.357, 4.252, 25.587], [10.423, 7.751, 24.053], [8.591, 2.569, 21.523], [0.868, 7.554, 19.954], [10.422, 4.248, 24.061], [7.606, 7.914, 21.465], [9.012, 6.001, 23.569], [9.05, 7.752, 25.522], [3.765, 5.996, 23.569], [2.507, 9.503, 25.15], [3.763, 2.503, 23.574], [5.17, 4.245, 24.06], [2.242, 10.234, 15.151], [6.287, 5.994, 23.77], [0.579, 4.275, 20.006], [4.729, 6.477, 19.629], [2.162, 5.619, 16.234], [5.842, 6.616, 15.014], [0.907, 3.965, 16.625], [4.378, 1.833, 11.116], [10.131, 0.809, 21.886], [2.224, 0.172, 21.355], [10.182, 7.148, 10.856], [8.797, 9.397, 17.994], [2.146, 7.274, 18.519], [4.427, 4.198, 18.573], [3.824, 7.086, 14.046], [9.979, 6.024, 20.041], [0.385, 1.362, 14.707], [7.933, 1.653, 11.804], [0.433, 4.69, 11.684], [7.792, 6.009, 15.661], [9.729, 7.582, 18.046], [1.986, 0.615, 18.511], [0.973, 6.801, 13.093], [7.575, 4.332, 21.571], [1.312, 0.687, 16.654], [8.52, 2.806, 18.008], [8.309, 6.14, 17.752], [10.098, 10.098, 16.605], [2.166, 5.845, 14.286], [5.103, 2.408, 13.483], [7.231, 4.391, 18.05], [8.952, 1.136, 15.415], [7.13, 2.534, 19.834], [8.616, 4.435, 14.441], [2.43, 2.474, 16.653], [8.28, 3.041, 15.921], [4.986, 9.457, 19.847], [4.331, 8.317, 12.558], [3.46, 5.924, 17.908], [6.007, 4.852, 14.014], [1.898, 4.386, 18.372]]}, "structure_after_r2SCAN": {"cell_angstrom": [10.5, 10.5, 31.0], "elements": "O O O O Si O Si O O O O O Si O O Si Si Si O Si Si O O O Si O Si O O Si O O O Si O O O O O Si Si O O Si O O O O O Si Si O O O O O O Si Si O Si O O O Si Si O O Si O O Si O Hf Hf O O O O O O O O O O O O Hf O O Hf Hf O O O Hf Hf O O Hf O Hf Hf O Hf Hf Hf Hf O O Hf O Hf O O O O O O O O O O Hf O O O O Hf Hf Hf Hf O O O O Hf O Hf O O Hf O O Sn Sn O O O O Sn O O O O O Sn O O O O O O Sn Sn Sn O Sn O O Sn O Sn O O O Sn Sn O O", "tags": "010011110010000101000110111100010010000011101100100010111111000110101101212112222211122112221222111211121121112222121111211121222112122222212111111111111111111111111111111111111111", "positions_angstrom": [[7.958, 3.794, 7.774], [6.239, 8.828, 10.197], [5.118, 6.359, 5.474], [9.864, 5.05, 6.223], [2.963, 9.541, 9.753], [0.591, 3.104, 9.698], [0.838, 0.486, 11.252], [5.77, 7.138, 12.009], [9.252, 0.925, 7.925], [0.346, 1.408, 5.792], [3.237, 8.446, 10.918], [6.62, 9.999, 7.788], [1.799, 3.466, 8.736], [5.679, 4.941, 7.562], [5.818, 0.955, 5.614], [10.287, 6.191, 12.103], [1.825, 1.175, 6.47], [7.0, 7.785, 11.187], [1.164, 7.209, 6.68], [4.845, 2.131, 6.165], [5.746, 4.946, 5.93], [5.996, 3.61, 9.817], [0.001, 4.82, 14.766], [1.703, 10.051, 6.475], [1.538, 0.782, 13.855], [4.507, 4.455, 11.738], [10.31, 3.359, 11.056], [2.225, 0.352, 10.406], [5.318, 7.782, 7.803], [0.31, 5.913, 7.254], [3.46, 8.271, 6.128], [3.321, 4.528, 14.05], [8.858, 8.914, 8.954], [5.643, 9.071, 8.736], [8.704, 3.419, 10.9], [2.117, 8.838, 8.554], [7.311, 4.863, 5.465], [4.976, 3.59, 5.413], [1.847, 2.175, 7.758], [2.095, 8.552, 6.955], [9.218, 7.413, 9.525], [4.225, 10.417, 12.882], [7.865, 0.761, 10.116], [9.296, 1.217, 6.295], [6.073, 8.752, 14.092], [8.39, 2.666, 13.531], [4.357, 10.012, 9.054], [9.771, 6.56, 8.28], [7.824, 6.838, 10.169], [6.4, 3.652, 8.246], [5.002, 7.804, 6.203], [8.697, 2.614, 5.719], [10.286, -0.115, 10.233], [8.28, 0.032, 5.746], [6.771, 0.482, 12.632], [0.121, 1.901, 11.777], [3.236, 3.71, 9.476], [9.006, 0.015, 9.25], [7.313, 9.661, 13.425], [1.007, 10.25, 12.698], [6.719, 10.214, 6.15], [3.318, 1.574, 5.892], [5.481, 2.404, 7.675], [2.541, 1.804, 13.057], [4.091, 1.49, 12.642], [8.514, 4.124, 6.277], [7.908, 8.666, 12.243], [6.064, 8.851, 5.526], [4.498, 3.433, 10.476], [9.67, 5.037, 17.716], [1.253, 4.799, 7.987], [4.718, 4.169, 13.337], [6.183, 3.017, 23.617], [8.775, 10.048, 21.325], [7.648, 3.014, 25.009], [7.079, 8.383, 17.8], [9.658, 2.987, 19.628], [0.93, 6.517, 23.62], [0.931, 10.021, 23.616], [0.933, 3.02, 23.626], [8.906, 10.03, 23.419], [3.694, 8.271, 25.376], [7.538, 1.25, 21.55], [1.792, 6.076, 20.628], [2.354, 8.478, 20.981], [6.5, 4.762, 25.439], [3.657, 10.031, 23.42], [3.042, 3.053, 18.5], [7.914, 1.232, 17.28], [3.693, 4.769, 25.386], [5.07, 8.265, 23.91], [7.653, 6.514, 25.008], [4.851, 6.891, 16.59], [1.256, 8.27, 25.429], [8.909, 3.018, 23.427], [5.064, 1.267, 23.909], [5.974, 4.846, 19.758], [7.512, 10.202, 19.564], [7.171, 6.542, 19.696], [10.314, 1.27, 23.911], [4.927, 1.108, 21.75], [6.162, 8.386, 19.74], [3.638, 10.012, 21.358], [6.506, 8.265, 25.435], [3.569, 6.688, 21.302], [5.998, 1.185, 20.102], [7.653, 10.019, 25.006], [0.802, 1.37, 20.133], [10.258, 2.618, 16.968], [10.171, 10.04, 19.646], [2.403, 6.517, 25.006], [6.18, 10.016, 23.62], [2.401, 3.018, 25.014], [8.94, 4.769, 25.383], [4.788, 5.069, 21.425], [1.249, 1.267, 25.438], [1.804, 3.152, 20.121], [8.301, 10.206, 14.565], [4.873, 8.26, 21.769], [10.036, 4.637, 21.751], [8.94, 1.266, 25.384], [10.037, 8.301, 21.728], [4.66, 2.19, 19.067], [8.527, 6.566, 21.376], [6.497, 1.267, 25.435], [8.843, 5.922, 12.824], [3.691, 1.27, 25.382], [1.252, 4.771, 25.44], [10.318, 8.27, 23.907], [8.497, 3.034, 21.39], [0.746, 8.027, 19.809], [10.317, 4.766, 23.915], [7.508, 8.386, 21.331], [8.907, 6.52, 23.423], [8.945, 8.271, 25.376], [3.66, 6.515, 23.423], [2.402, 10.022, 25.004], [3.658, 3.022, 23.428], [5.065, 4.763, 23.914], [2.238, 10.615, 15.158], [6.181, 6.513, 23.624], [0.488, 4.757, 19.915], [4.575, 7.006, 19.469], [2.039, 6.023, 16.101], [5.785, 6.86, 14.908], [0.776, 4.387, 16.531], [4.408, 1.933, 11.098], [10.016, 1.315, 21.743], [2.107, 0.678, 21.267], [10.22, 7.168, 10.79], [8.691, 9.827, 17.88], [1.996, 7.725, 18.343], [4.296, 4.696, 18.449], [3.825, 7.311, 13.945], [9.843, 6.48, 19.879], [0.323, 1.63, 14.584], [7.944, 1.812, 11.772], [0.394, 4.705, 11.728], [7.72, 6.374, 15.536], [9.62, 8.03, 17.929], [1.916, 1.09, 18.417], [0.941, 6.93, 12.989], [7.466, 4.782, 21.422], [1.234, 1.127, 16.564], [8.399, 3.241, 17.886], [8.205, 6.587, 17.64], [10.049, 10.501, 16.53], [2.2, 6.103, 14.17], [5.002, 2.564, 13.506], [7.124, 4.858, 17.926], [8.887, 1.476, 15.341], [7.078, 2.99, 19.652], [8.479, 4.715, 14.382], [2.31, 2.927, 16.54], [8.064, 3.362, 15.83], [4.882, 9.966, 19.697], [4.405, 8.53, 12.487], [3.338, 6.4, 17.78], [5.981, 5.02, 13.992], [1.77, 4.849, 18.257]]}, "run_times": ["melt and quench of 2 cells with the learned potential PET-MAD, 64 runs (180 atoms): 2,368 to 6,278 s each on 4 vCPUs (AMD EPYC, Intel Xeon).", "r²SCAN relaxation, 126 runs (180 atoms): 95 to 953 s each on 16 vCPUs (AMD EPYC, Intel Xeon).", "HSE06 single point, 4 runs (180 atoms): 495 to 912 s each on 16 vCPUs (AMD EPYC, Intel Xeon)."]}